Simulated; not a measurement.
{"formula": "LiBa4Ta3O12", "space_group": "P6_3mc", "property": "the electronic and static permittivities, Born charges and optical vibrations at Γ", "method": {"name": "the dielectric response, starting from the crystal as relaxed in revPBE", "program": "our DFT code", "run_in": "revPBE", "as_run": ["Our DFT code calculated the response to a field and the vibrations at Γ by perturbation theory in revPBE, for the relaxed crystal. The k-mesh may be coarse for the vibrations. It wasn't refined further, since a small error in their forces would change the static permittivity by under 4%."], "by_quantity": ["birefringence: revPBE, of the electrons alone, at long wavelengths; in size", "refractive index: revPBE, of the electrons alone, at long wavelengths"], "in_general": "Perturbation theory gives the electronic permittivity and, except in most magnets, the Born charges. Where it can't take the ground state's functional, another stands in. Harmonic vibrations give the ions' part. Against measurements, r²SCAN's electronic permittivity was typically 5% off (HSE06's 2%), at worst 31% high or 66% low, and the top frequency 3%. Across 120 crystals, r²SCAN's static permittivity was typically 4% off below 20, and 21% above. Our DFT code gives the electrons' response and force constants. A repeat uses VASP. Our own scripts take slopes where runs give only forces or Berry phases, impose symmetry and sum rules, find the modes, and apply Gonze and Lee's formulas."}, "notes": ["Our DFT code calculated the response to a field and the vibrations at Γ by perturbation theory in revPBE, for the relaxed crystal. The k-mesh may be coarse for the vibrations. It wasn't refined further, since a small error in their forces would change the static permittivity by under 4%."], "structure": {"cell": {"a": 5.883, "c": 19.455}, "sites": [["Li", "2a", 0, 0, 0.0248], ["Ba", "2a", 0, 0, 0.1874], ["Ba", "2b", "1/3", "2/3", 0.0438], ["Ba", "2b", "1/3", "2/3", 0.4401], ["Ba", "2b", "1/3", "2/3", 0.8198], ["Ta", "2a", 0, 0, 0.3798], ["Ta", "2b", "1/3", "2/3", 0.25], ["Ta", "2b", "1/3", "2/3", 0.6237], ["O", "6c", 0.1697, 0.8303, 0.3108], ["O", "6c", 0.1742, 0.8258, 0.5725], ["O", "6c", 0.1583, 0.8417, 0.9314], ["O", "6c", 0.4983, 0.5017, 0.1935]], "relaxed_in": "revPBE", "starting_structure": "a measured one from the Crystallography Open Database"}, "values": {"electronic_permittivity": 4.58, "static_permittivity": 62.5, "refractive_index": 2.14, "birefringence": 0.076, "lowest_optical_vibration_at_Γ_in_cm⁻¹": 30, "highest_vibration_at_Γ_without_the_longitudinal_shift_in_cm⁻¹": 803, "highest_vibration_at_Γ_with_the_longitudinal_shift_in_cm⁻¹": 803}, "notes_on_the_results": {"notes": ["Electronic permittivity ε∞, with the ions held: 4.68 in the plane of a and b and 4.36 along c, with a mean of 4.58. Well below the gap and above the vibrations, the mean gives a refractive index of 2.140, and the birefringence is 0.076, with the lower index for a field along c.", "Born charges in e, as means over directions, with their range over an element's sites: Li +1.31, Ba +2.70 to +3.11, Ta +6.10 to +7.15, O −2.89 to −2.42.", "Static permittivity, with the ions free and the cell held: 76.0 in the plane of a and b and 35.5 along c, with a mean of 62.5. Of the 58.0 that the ions add to the mean, 16.6 comes from the vibration at 106 cm⁻¹ (kinetic energy 62% Ba and 32% O), 12.3 from that at 154 cm⁻¹ (61% O and 32% Ta) and 7.30 from that at 68 cm⁻¹ (60% Ba, 24% Ta and 15% O). The lowest vibration that adds 0.1 or more is at 66 cm⁻¹ (73% Ba and 19% Ta), and adds 6.86. The polar vibrations' mean frequency, weighted by what each adds and taken over inverse squares, is 95 cm⁻¹.", "Optical vibrations at Γ, without the longitudinal shift, run from 30 to 803 cm⁻¹, and number 117. The lowest one's kinetic energy is 49% Ta, 33% Ba and 17% O, and the highest one's 98% O. With the field that a long polar wave brings, the polar vibrations reach 801 cm⁻¹ at most, so the highest frequency is still the 803 of one that isn't polar."]}, "run_times": {"this_calculation": ["Our DFT code, revPBE DFPT Γ-point phonons, permittivity and Born charges with their ground state (40 atoms, 32 k-points, 32-point k-mesh for the density and further k-points of its own for the field's response): 2.8 min on 16 vCPUs (AMD EPYC)."]}}